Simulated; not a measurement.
{"formula": "HoNiSb", "space_group": "F-43m", "property": "relaxed structure and ground state", "method": {"name": "r²SCAN0", "program": "our DFT code", "in_general": "The crystal is relaxed with density functional theory in our DFT code, a plane-wave PAW code, using r²SCAN0, a hybrid of r²SCAN with a quarter of exact exchange, with spin. DFT starts from a learned potential's guess (PET-MAD or PET-OMat) where that lies near the starting structure, and from the starting structure too where the guess goes far. A few collinear magnetic orders are tried wherever a moment survives, and the relaxation keeps the starting symmetry unless such an order lowers it. All this is at 0 K, for perfectly ordered crystals, without zero-point energy, spin–orbit coupling, a Hubbard U or long-range dispersion forces. Here r²SCAN relaxes each crystal first and searches its magnetic orders. r²SCAN0 then relaxes it again on a coarser k-mesh, and its energy is corrected to the usual mesh by the change that r²SCAN shows between the two. In HSE06, where we tested it, that leaves an error of about 2 meV per atom in an insulator, and up to 20 in a metal. Where both functionals give a crystal no moments and a gap of over 0.15 eV, and r²SCAN shows that the coarser mesh displaces its structure, that is corrected in the same way.", "caveats": ["Elemental Ni's magnetic order and energy are in doubt, since its d orbitals have several states. In our tests in HSE06, a ferromagnet of lower symmetry lay 0.05 eV per atom below the cubic one that was compared.", "Holding 4f in the core can leave false steps in formation energy against La and Lu, which keep it in the valence. We haven't measured them in r²SCAN0. A frozen 4f shell overstates the lanthanides' contraction. In our r²SCAN tests against measured cells, insulators' volumes were typically 2% too large with Pr or Nd and 1 to 2% too small with Dy to Tm, against 0.5% too large with Y, La or Lu.", "Our PAW files hold the 4f electrons of Ho in the core, as those of a trivalent ion, so its 4f moments and levels are left out unless a method treats that shell by name."]}, "notes": ["Ho is calculated as trivalent, with its 4f electrons held in the core, so their moment and levels are left out. Its PAW file is pslibrary's, regenerated by Quantum ESPRESSO 7.5's atomic code with an added f projector that was set by agreement with VASP.", "Holding 4f in the core can leave false steps in formation energy against La and Lu, which keep it in the valence. We haven't measured them in r²SCAN0. A frozen 4f shell overstates the lanthanides' contraction. In our r²SCAN tests against measured cells, insulators' volumes were typically 2% too large with Pr or Nd and 1 to 2% too small with Dy to Tm, against 0.5% too large with Y, La or Lu.", "Elemental Ni's magnetic order and energy are in doubt, since its d orbitals have several states. In our tests in HSE06, a ferromagnet of lower symmetry lay 0.05 eV per atom below the cubic one that was compared."], "values": {"volume_Å3_per_atom": 20.44, "density_g_per_cm3": 9.35, "formation_energy_eV_per_atom": -1.112, "band_gap_eV": 1.11, "least_direct_gap_eV": 2.2, "magnetic_order_without_4f_moments": "none"}, "structure": {"cell": {"a": 6.259}, "sites": [["Ho", "4a", 0, 0, 0], ["Ni", "4c", 0.25, 0.25, 0.25], ["Sb", "4b", 0.5, 0.5, 0.5]], "relaxed_in": "r²SCAN0", "starting_structure": "a measured one from the Crystallography Open Database", "before_relaxation": {"space_group": "F-43m", "cell": {"a": 6.29}, "sites": [["Ho", "4a", 0, 0, 0], ["Ni", "4c", 0.25, 0.25, 0.25], ["Sb", "4b", 0.5, 0.5, 0.5]]}}, "measured": ["Measured at an unlisted temperature: a = 6.290 Å (Proc. Rare Earth Res. Conf., 11th 2, 642, 1974; COD 1537832). The relaxed volume is 1.5% smaller."], "notes_on_the_results": {"notes": ["Relaxed HoNiSb: space group F-43m, 3 atoms in the primitive cell, 20.44 Å³ per atom, 9.35 g/cm³", "Neighbours: Ho has 4 Ni at 2.71 Å and 6 Sb at 3.13 Å. Ni has 4 Sb at 2.71 Å and 4 Ho at 2.71 Å. Sb has 4 Ni at 2.71 Å and 6 Ho at 3.13 Å.", "Formation energy: −1.112 eV per atom, from hcp Ho (space group P6_3/mmc, with weak ferromagnetic 5d moments in r²SCAN0), fcc Ni (space group Fm-3m, antiferromagnetic in the lowest state that our search found in r²SCAN0, unlike the real metal) and rhombohedral Sb (space group R-3m).", "Magnetism: no moments. Ho's 4f moment is left out, since its 4f electrons are held in the core. No lower state with moments came from a search in r²SCAN, or from a start with high spins in r²SCAN0.", "r²SCAN had relaxed the crystal to 20.70 Å³ per atom.", "Band gap (r²SCAN0): 1.11 eV, indirect, from Γ to X. The least direct gap is 2.20 eV, at a point near k = (0.17, 0.06, 0). On this structure r²SCAN's gap is 0.41 eV, and its least direct gap is 1.35 eV. Here k is in the reciprocal axes of the conventional cell."]}, "run_times": {"this_calculation": ["The learned potential PET-OMat, first guess at the structure, which DFT may not use (3 atoms): 7 s on 4 vCPUs (Intel Xeon).", "Our DFT code, r²SCAN single point, 5 runs (3 atoms): from 3 s (5×5×5 k-mesh) to 9 s (5×5×5 k-mesh, spin-polarised) on 4 vCPUs, summing to 31 s.", "Our DFT code, r²SCAN relaxation (3 atoms, 7×7×7 k-mesh, 4 steps): 8 s on 4 vCPUs (AMD EPYC).", "Our DFT code, r²SCAN0 single point, 4 runs (3 atoms): from 7 s (6×6×6 k-mesh) to 28 s (5×5×5 k-mesh) on 16 vCPUs (AMD EPYC), summing to 81 s.", "Our DFT code, r²SCAN0 relaxation (3 atoms, 5×5×5 k-mesh, 4 steps): 49 s on 16 vCPUs (AMD EPYC).", "Our DFT code, r²SCAN single point with band energies, 3 runs (3 atoms, 7×7×7 k-mesh): from 5 s (bands at 11 k-points) to 8 s (bands at 72 k-points) on 4 vCPUs (Intel Xeon), summing to 18 s.", "Our DFT code, r²SCAN0 single point with band energies (3 atoms, 6×6×6 k-mesh, bands at 1 k-point): 13 s on 16 vCPUs (AMD EPYC).", "Together these used 42 vCPU-minutes."]}}